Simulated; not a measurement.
{"property": "migration barrier, by several methods", "host": "ZrSiO4", "host_structure": "zircon-type", "defect": "interstitial H", "charge": -1, "unpaired_electrons": 0, "definition": "The highest point of the lowest path that was found on which the guest can travel without end in at least one direction, counted from the defect's lowest form (a form is a relaxed local minimum), at a fixed charge and spin. As for diffusion in equilibrium, the path needn't pass through that form, though a guest that starts there has to get out of it first. The guest may take a host atom's site while that atom stays beside it (within 3.3 Å for the lowest form, unless the path has a lower one, and about 4.7 Å on the way, or 0.3 Å more in the larger cell). It leaves out the energy to form the defect, and any trapping at others. That path is r²SCAN's, for travel in all three dimensions. A rough first look in r²SCAN tried the charges +1 and −1. This one was taken as the lowest of those over part of the gap. It needn't be the stable one at a given Fermi level.", "in_every_method": "The structures are r²SCAN's, in fixed supercells on the host's r²SCAN lattice, and the other methods' values are at those. A method shares the doubts of those that it builds on. There is no zero-point, thermal or spin–orbit term, and the two functionals have no added dispersion term. The values are for supercells with no spin polarisation, and a state with opposite moments on two parts of the defect can be lower. A charged cell has a uniform background, and no correction, which would nearly cancel in a barrier.", "check_against_measurements": "The only measured barriers of interstitials in oxides were of H, Li and He in TiO₂, SnO₂ and In₂O₃. The methods agreed far better with each other than with those. The search can miss a lower form or path, which no later method would mend, and a measured barrier can include trapping or be along a harder direction.", "methods": [{"method": "r²SCAN", "program": "dft", "how": "Plane-wave PAW DFT, on the host's r²SCAN lattice, with the supercell fixed and all atoms free. Forms were relaxed from many starts and joined by climbing-image elastic bands, in r²SCAN at 420 eV, in 96 sites with one mean-value k-point. The search then went on from its low forms and hops in 324 sites with the Γ point. In all it took 51 relaxations and 17 bands in r²SCAN. r²SCAN's barrier is from single points on the deciding structures, at 520 eV with one mean-value k-point. Those runs were made earlier, and aren't among the times below.", "known_error": "It missed 5 measured barriers in oxides by 0.42 eV on average (at worst 1.16 too low).", "barrier_eV": 0.38}, {"method": "HSE06", "program": "dft", "how": "r²SCAN's value, plus the change from r²SCAN to HSE06 in self-consistent single points, in 96 sites at 520 eV with one mean-value k-point.", "known_error": "It missed 5 measured barriers in oxides by 0.44 eV on average (at worst 1.17 too low).", "barrier_eV": 0.41}, {"method": "RPA+ on r²SCAN's orbitals", "program": "dft", "how": "r²SCAN's value, plus the change from r²SCAN to exact exchange with random-phase correlation and a local short-range correction, evaluated once on r²SCAN's orbitals. That is for the whole cell of 96 sites at 500 eV, without the cores' correlation, at the one k-point (½, ½, 0).", "known_error": "It missed 5 measured barriers in oxides by 0.47 eV on average (at worst 1.16 too low). Another k-point moved its change by up to 0.24 eV in a test with a small gap, and by 0.03 or less in four others.", "barrier_eV": 0.3, "each_run_with_its_scf": ["19.5 minutes on 32 vCPUs, with 21 GiB", "20.0 minutes on 32 vCPUs, with 21 GiB"]}, {"method": "RPA+ on HSE06's orbitals", "program": "dft", "how": "HSE06's value, plus the change from HSE06 to exact exchange with random-phase correlation and a local short-range correction, evaluated once on HSE06's orbitals. That is for the whole cell of 96 sites at 500 eV, without the cores' correlation, at the one k-point (½, ½, 0).", "known_error": "It missed 5 measured barriers in oxides by 0.47 eV on average (at worst 1.16 too low). Other k-points moved its change by up to 0.05 eV in five hops in Si and Ge.", "barrier_eV": 0.32, "each_run_with_its_scf": ["26.1 minutes on 32 vCPUs, with 32 GiB", "23.7 minutes on 32 vCPUs, with 32 GiB"]}, {"method": "CCSD(T) embedded in RPA+", "program": "dft", "how": "The value in RPA+ on HSE06's orbitals, plus the change when coupled cluster with singles, doubles and perturbative triples replaces it for 58 electrons on and around 1 H, 2 Si and 7 O, in the same cell and at the same k-point. It keeps about 8 to 11 virtual natural orbitals for each occupied one, with an MP2 correction for more. The rest of the crystal stays in RPA+.", "known_error": "It missed 5 measured barriers in oxides by 0.46 eV on average (at worst 1.13 too low). A larger region or more virtual orbitals moved it by up to 0.03 eV in five simple closed-shell hops.", "barrier_eV": 0.35, "each_run_with_its_scf_and_rpa": ["60.2 minutes on 32 vCPUs, with 38 GiB", "53.6 minutes on 32 vCPUs, with 38 GiB"]}], "warnings_in_those_runs": {"correlation_precision": "With these settings, the correlated method runs partly below double precision."}, "structures": {"about": "r²SCAN's places in the smaller cell, in Å, of the atoms near the change, at the minimum and then at the saddle, where like atoms are paired by nearness. The saddle needn't lie beside the minimum, so the arrows needn't show a single hop, and an atom's periodic image may be nearer to the guest than the place that is shown. A star marks CCSD(T)'s region.", "unit_cell_ang": [[6.624, 0.0, 0.0], [0.0, 6.624, 0.0], [0.0, 0.0, 5.988]], "supercell_ang": [[-6.624, 6.624, 5.988], [6.624, -6.624, 5.988], [6.624, 6.624, -5.988]], "atoms": ["H* 0.00 0.00 0.00 → -0.44 1.20 -0.75", "Si* -1.46 -0.01 -0.69 → -1.48 0.16 -0.75", "Si* 1.46 -0.01 0.69 → 1.66 -0.01 0.74", "O* 0.43 -0.02 1.99 → 0.43 0.06 1.80", "O* -0.43 -0.02 -2.00 → -0.44 -0.46 -2.02", "O* -1.78 1.23 0.35 → -2.10 1.20 0.53", "O* 1.78 1.23 -0.35 → 1.77 1.18 -0.35", "O* -1.77 -1.26 0.35 → -1.54 -1.15 0.32", "O* 1.77 -1.26 -0.35 → 1.65 -1.25 -0.31", "O* -0.44 3.27 -1.18 → -0.45 3.40 -1.14", "O -2.78 -0.02 -1.78 → -2.78 0.10 -1.81", "Zr -1.69 -0.02 2.28 → -1.71 0.01 2.23", "Zr 1.69 -0.02 -2.28 → 1.62 -0.06 -2.28", "Si -1.66 3.30 -2.25 → -1.65 3.30 -2.23", "Zr -1.66 3.28 0.75 → -1.69 3.26 0.78", "O -1.66 2.10 -3.33 → -1.58 2.07 -3.30", "Zr 1.67 3.28 -0.75 → 1.64 3.28 -0.75", "O 1.66 2.07 -2.69 → 1.61 2.06 -2.68", "O 0.44 3.27 1.18 → 0.42 3.25 1.18", "O -2.88 3.32 -1.18 → -2.89 3.28 -1.18"]}, "run_times": ["r²SCAN single point, in the DFT code, 2 runs (97 atoms): 9 to 10 s each on 16 vCPUs (AMD EPYC).", "HSE06 single point, in the DFT code, 2 runs (97 atoms): 40 to 42 s each on 16 vCPUs (AMD EPYC).", "RPA+ single point on r²SCAN's orbitals, in the DFT code, 2 runs (97 atoms): 1,172 to 1,203 s each on 32 vCPUs (AMD EPYC).", "RPA+ single point on HSE06's orbitals, in the DFT code, 2 runs (97 atoms): 1,426 to 1,565 s each on 32 vCPUs (AMD EPYC).", "CCSD(T) within RPA+ single point on HSE06's orbitals, in the DFT code, 2 runs (97 atoms): 3,216 to 3,616 s each on 32 vCPUs (AMD EPYC)."]}